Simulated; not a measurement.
{"formula": "Ni2(O3)(SO4)", "space_group": "Pmn2_1", "property": "band gap and magnetic moments under pressure", "method": {"name": "r²SCAN+U (U = 2.4 eV on Ni), from cells of slightly less and more volume with the shape and atoms relaxed, at 0 K", "program": "dft", "known_error": "In our tests of r²SCAN on nine mostly stiff crystals without moments, the gap's dE/d ln V was on average 1.0 eV from the measured one and its dE/dP 7 meV per GPa, though a soft crystal's error per GPa can be many times that, and those tests say nothing of a magnet's slopes."}, "notes": ["The remaining notes are on the crystal's structure and ground state.", "In our tests on oxides of divalent Mn or Ni, the gap in r²SCAN with a U was mostly too narrow, by up to 1.8 eV.", "r²SCAN+U can choose the wrong magnetic order, or give one to a crystal that really has none."], "structure": {"cell": {"a": 8.008, "b": 6.266, "c": 4.122}, "sites": [["Ni", "4b", 0.1944, 0.1721, 0], ["S", "2a", 0, 0.5928, 0.1722], ["O", "2a", 0, 0.0022, 0.4001], ["O", "2a", 0, 0.3707, 1.0143], ["O", "2a", 0, 0.7576, 0.9254], ["O", "4b", 0.1526, 0.596, 0.3716], ["O", "4b", 0.1546, 0.1009, 0.5102]], "relaxed_in": "r²SCAN+U (U = 2.4 eV on Ni)", "starting_structure": "a calculated one from the Open Quantum Materials Database"}, "values": {"gap_slope_with_pressure_meV_per_GPa": 30.9, "gap_slope_with_log_volume_eV": -2.89, "least_direct_gap_slope_with_log_volume_eV": -3.48, "log_moment_slope_with_log_volume": 0.07, "hydrostatic_bulk_modulus_GPa": 93.7}, "ground_state": {"method": "r²SCAN+U", "program": "dft", "energy_above_hull_meV_per_atom": 243, "band_gap_eV": 2.68, "magnetic_order": "antiferromagnetic"}, "notes_on_the_results": {"notes": ["With 2% less and more volume (steps of 0.02 in ln V), and the shape and atoms relaxed, in the same magnetic order, the pressure changes by +1.97 and −1.78 GPa, which is a bulk modulus of 93.7 GPa. Each 1% of volume changes a by 0.20%, b by 0.47% and c by 0.33%.", "The r²SCAN+U gap changes by +56 meV when squeezed and by −60 meV when stretched, so dE/d ln V is −2.89 eV and dE/dP is 30.9 meV per GPa.", "The least direct gap changes by +67 meV when squeezed and by −72 meV when stretched, so its dE/d ln V is −3.48 eV and its dE/dP is 37.1 meV per GPa.", "The integral of the spin density's size, which is 0.39 μB per atom, changes by −0.14% when squeezed and by +0.14% when stretched, so d ln m/d ln V is 0.07."]}, "run_times": {"this_property": ["r²SCAN+U relaxation in a fixed cell, 9 runs (40 atoms, 90 k-points, spin-polarised): from 69 s (2 steps) to 4.4 min (6 steps) on 16 vCPUs (AMD EPYC), summing to 22 min.", "r²SCAN+U single point with band energies, 3 runs (40 atoms, 90 k-points, bands at 38 k-points, spin-polarised): 67 to 69 s each on 16 vCPUs (AMD EPYC), summing to 3.4 min.", "Together these used 6.8 vCPU-hours."]}}